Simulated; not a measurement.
{"formula": "CaIrIn", "space_group": "P-62m", "property": "optical response and colour of a metal", "method": {"name": "r²SCAN", "program": "dft", "known_error": "In our tests on 21 metals, its reflectance near 633 nm missed the measured one by 4 percentage points in the median, but by 19 to 28 in copper, TiN and AuAl₂, and in an earlier test by 38 in VN."}, "notes": ["The spectrum is that of independent particles, without local fields or spin–orbit coupling. The free electrons' damping isn't calculated, but taken as 0.1 eV. The transitions between bands are smeared by 0.1 eV, and their lifetimes, which would smooth peaks and dips, are left out.", "A reflectance is a flat surface's at normal incidence, and the colour is that of its mirror reflection in daylight. They and ε are means over polarisations. The film is free-standing and has that mean ε, and the sunlight is AM1.5G. The sphere is far smaller than the wavelength, and a value for a range is a mean over photon energy.", "The lowest plasmon is taken as the first energy at which ε₁ rises through zero with an ε₂ under 2, or under 5 if that zero is sharp. The strongest peak of energy loss can lie far higher."], "caution": "The crystal's structure or ground state is in some doubt; see the notes after the results.", "values": {"unscreened_plasma_energy_of_free_electrons_eV": 3.75, "least_unscreened_plasma_energy_over_polarisations_eV": 3.42, "polarisation_of_plasmon_and_onset": "across c", "lowest_plasmon_eV": 5.01, "interband_onset_eV": null, "reflectance_percent": {"450 nm": 60, "550 nm": 62, "633 nm": 59, "650 nm": 59}, "permittivity_at_633_nm": {"ε1": -1.6, "ε2": 20}, "interband_ε2": {"0.5 eV": 58, "0.75 eV": 34, "1 eV": 36, "1.25 eV": 35, "1.5 eV": 26, "2 eV": 20, "3 eV": 11, "5 eV": 3.4}, "plasmonic_quality_−ε1/ε2_at_633_nm": 0.08, "colour_CIELAB": {"L*": 82, "a*": -2, "b*": 1, "C*": 2}, "sunlight_absorbed_by_an_opaque_piece_percent": 39, "daylight_through_a_10_nm_film_percent": 20, "width_of_hyperbolic_range_eV": 0.0, "absorption_of_a_small_sphere_in_water_um2_per_um3": {"400 to 700 nm": 16, "700 to 1350 nm": 4.6}, "mean_interband_ε2_from_800_to_2500_nm": 37}, "structure": {"cell": {"a": 7.251, "c": 4.259}, "sites": [["Ca", "3f", 0.4135, 0, 0], ["Ir", "1a", 0, 0, 0], ["Ir", "2d", "1/3", "2/3", 0.5], ["In", "3g", 0.7471, 0, 0.5]], "relaxed_in": "r²SCAN", "starting_structure": "a calculated one from the Alexandria database"}, "ground_state": {"method": "r²SCAN", "program": "dft", "energy_above_hull_meV_per_atom": 64, "magnetic_order": "none"}, "notes_on_the_results": {"notes": ["The free electrons' plasma energy is 3.75 eV (3.9 across c and 3.4 along c). The plasmon is given for light polarised across c, where the crystal conducts best. That polarisation's ε₁ first rises through zero at 0.86 eV, but with an ε₂ of 42 that is too damped to count as a plasmon. The lowest zero that is sharp, or has little loss, is the plasmon at 5.01 eV. By axis, the lowest plasmons are: 5.01 eV (a zero at 0.86 eV is too damped) across c and none under 8 eV (a zero at 0.71 eV is too damped) along c.", "Up to 8 eV, the mean ε₂ of the transitions between bands has a local peak of 5.2 at 5.4 eV. For light polarised across c, the ε₂ of the transitions between bands is already over 1 at 0.3 eV, the lowest energy that is looked at, so no onset is given. A clear window, in which it stays under 1 just above the plasmon, is looked for only where the plasmon lies under 5 eV.", "At 633 nm, by axis, ε is −9.2 + 20i across c and 13 + 20i along c. Depending on the polarisation, it reflects 64% across c and 49% along c, a contrast of 15 points.", "Between 0.5 and 5 eV, a small sphere of it in water absorbs with its most prominent peak at 4.72 eV, where its cross-section for each volume is 106 μm² per μm³ and ε is −2.0 + 3.7i for the polarisation that absorbs most. The sphere's plasmon needs ε₁ near −3.5 and a small ε₂.", "From 1.11 eV to 2.27 eV, ε₁ is negative for one polarisation and positive for another, and that is the widest of several such stretches. But to count as hyperbolic it has to be larger in size than ε₂ in both, and no such range is 0.05 eV wide. Within that stretch it comes nearest at 2.13 eV, where ε is −8.4 + 18i across c and 14 + 29i along c.", "The remaining notes are on the crystal's structure and ground state.", "Another structure of this formula, one built by analogy with a form of CaRhIn, in space group Pnma, lies 24 meV per atom below the crystal."]}, "run_times": {"this_property": ["r²SCAN single point with independent-particle optics (9 atoms, 360 k-points, 148 bands, k·p interpolation between the k-points): 2.0 min on 4 vCPUs (Intel Xeon)."]}}